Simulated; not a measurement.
{"formula": "C18H12ClN2O2Rh", "space_group": "P-1", "property": "electric field gradients and quadrupole couplings", "method": {"name": "r²SCAN+rVV10", "program": "dft", "known_error": "In our tests on 74 crystals, 83 quadrupole couplings of various elements lay typically 10% from the measured ones, and within 25% four times in five, though small ones can be far off."}, "notes": ["The gradients are for atoms at rest. Vzz is the tensor's principal value of largest size. A coupling is the size of eQVzz/h, for the isotope's tabulated quadrupole moment Q (Stone, IAEA, INDC(NDS)-0833, 2021). A site's number counts its element's sites in the structure's order.", "Our tests had no ²H, and no ¹⁴N in a molecule. Where water or a CH₃, NH₃ or NH₄ group turns, a measured coupling is an average, and can be far smaller.", "The remaining notes are on the crystal's structure and ground state.", "In a crystal of molecules, the gap in r²SCAN+rVV10 was typically 35 to 45% narrower than by G₀W₀ in our tests."], "caution": "Some of these results are doubtful; see the notes after them.", "structure": {"cell": {"a": 6.89, "b": 9.082, "c": 13.867, "alpha": 94.87, "beta": 103.58, "gamma": 105.42}, "sites": [["N", "2i", 0.209, 0.0984, 0.1836], ["N", "2i", 0.2421, 0.2675, 0.0848], ["H", "2i", 0.1566, 0.8127, 0.3194], ["H", "2i", 0.1575, 0.0887, 0.3251], ["H", "2i", 0.189, 0.671, 0.1652], ["H", "2i", 0.1349, 0.4568, 0.0578], ["H", "2i", 0.2428, 0.8106, 0.0208], ["H", "2i", 0.243, 0.3895, 0.9648], ["H", "2i", 0.2861, 0.8112, 0.5671], ["H", "2i", 0.2873, 0.8503, 0.746], ["H", "2i", 0.3047, 0.029, 0.4707], ["H", "2i", 0.3158, 0.2861, 0.5523], ["H", "2i", 0.3173, 0.3266, 0.7312], ["H", "2i", 0.4116, 0.4949, 0.0824], ["Rh", "2i", 0.15, 0.3966, 0.2775], ["C", "2i", 0.0791, 0.5252, 0.3694], ["C", "2i", 0.1786, 0.8718, 0.2566], ["C", "2i", 0.1817, 0.022, 0.2629], ["C", "2i", 0.1977, 0.7922, 0.1684], ["C", "2i", 0.2273, 0.8676, 0.0893], ["C", "2i", 0.2077, 0.2471, 0.1748], ["C", "2i", 0.2378, 0.0249, 0.0975], ["C", "2i", 0.2621, 0.1356, 0.0344], ["C", "2i", 0.2597, 0.4119, 0.045], ["C", "2i", 0.2861, 0.1232, 0.9378], ["C", "2i", 0.2936, 0.9239, 0.6029], ["C", "2i", 0.2944, 0.9452, 0.7032], ["C", "2i", 0.3027, 0.0465, 0.5486], ["C", "2i", 0.2987, 0.1108, 0.8517], ["C", "2i", 0.3038, 0.0911, 0.7505], ["C", "2i", 0.3119, 0.1912, 0.5949], ["C", "2i", 0.3127, 0.2144, 0.6952], ["C", "2i", 0.3999, 0.4061, 0.3621], ["O", "2i", 0.0301, 0.6021, 0.4227], ["O", "2i", 0.4405, 0.5883, 0.5859], ["Cl", "2i", 0.1694, 0.6131, 0.8404]], "relaxed_in": "r²SCAN+rVV10", "starting_structure": "a measured one from the Crystallography Open Database"}, "values": {"sites": {"N1": {"Vzz_1e21_V_per_m2": -3.4, "asymmetry": 0.17, "isotope": "14N", "quadrupole_coupling_size_MHz": 1.68, "highest_NQR_line_MHz": 1.33}, "N2": {"Vzz_1e21_V_per_m2": -4.36, "asymmetry": 0.29, "isotope": "14N", "quadrupole_coupling_size_MHz": 2.16, "highest_NQR_line_MHz": 1.78}, "H1": {"Vzz_1e21_V_per_m2": 2.94, "asymmetry": 0.08, "isotope": "2H", "quadrupole_coupling_size_MHz": 0.203, "highest_NQR_line_MHz": 0.156}, "H2": {"Vzz_1e21_V_per_m2": 2.84, "asymmetry": 0.1, "isotope": "2H", "quadrupole_coupling_size_MHz": 0.196, "highest_NQR_line_MHz": 0.152}, "H3": {"Vzz_1e21_V_per_m2": 2.87, "asymmetry": 0.07, "isotope": "2H", "quadrupole_coupling_size_MHz": 0.199, "highest_NQR_line_MHz": 0.152}, "H4": {"Vzz_1e21_V_per_m2": 2.74, "asymmetry": 0.06, "isotope": "2H", "quadrupole_coupling_size_MHz": 0.189, "highest_NQR_line_MHz": 0.145}, "H5": {"Vzz_1e21_V_per_m2": 2.77, "asymmetry": 0.07, "isotope": "2H", "quadrupole_coupling_size_MHz": 0.191, "highest_NQR_line_MHz": 0.147}, "H6": {"Vzz_1e21_V_per_m2": 2.73, "asymmetry": 0.08, "isotope": "2H", "quadrupole_coupling_size_MHz": 0.189, "highest_NQR_line_MHz": 0.145}, "H7": {"Vzz_1e21_V_per_m2": 2.89, "asymmetry": 0.06, "isotope": "2H", "quadrupole_coupling_size_MHz": 0.199, "highest_NQR_line_MHz": 0.152}, "H8": {"Vzz_1e21_V_per_m2": 2.77, "asymmetry": 0.07, "isotope": "2H", "quadrupole_coupling_size_MHz": 0.191, "highest_NQR_line_MHz": 0.147}, "H9": {"Vzz_1e21_V_per_m2": 2.93, "asymmetry": 0.07, "isotope": "2H", "quadrupole_coupling_size_MHz": 0.202, "highest_NQR_line_MHz": 0.155}, "H10": {"Vzz_1e21_V_per_m2": 2.9, "asymmetry": 0.06, "isotope": "2H", "quadrupole_coupling_size_MHz": 0.201, "highest_NQR_line_MHz": 0.154}, "H11": {"Vzz_1e21_V_per_m2": 2.84, "asymmetry": 0.07, "isotope": "2H", "quadrupole_coupling_size_MHz": 0.196, "highest_NQR_line_MHz": 0.151}, "H12": {"Vzz_1e21_V_per_m2": 2.74, "asymmetry": 0.07, "isotope": "2H", "quadrupole_coupling_size_MHz": 0.189, "highest_NQR_line_MHz": 0.145}, "Rh": {"Vzz_1e21_V_per_m2": -12.9, "asymmetry": 0.28}, "C1": {"Vzz_1e21_V_per_m2": -7.05, "asymmetry": 0.11}, "C2": {"Vzz_1e21_V_per_m2": 2.53, "asymmetry": 0.08}, "C3": {"Vzz_1e21_V_per_m2": -3.02, "asymmetry": 0.12}, "C4": {"Vzz_1e21_V_per_m2": 2.92, "asymmetry": 0.2}, "C5": {"Vzz_1e21_V_per_m2": 2.66, "asymmetry": 0.51}, "C6": {"Vzz_1e21_V_per_m2": -3.28, "asymmetry": 0.07}, "C7": {"Vzz_1e21_V_per_m2": -2.44, "asymmetry": 0.59}, "C8": {"Vzz_1e21_V_per_m2": 2.07, "asymmetry": 0.09}, "C9": {"Vzz_1e21_V_per_m2": 3.87, "asymmetry": 0.13}, "C10": {"Vzz_1e21_V_per_m2": -1.55, "asymmetry": 0.27}, "C11": {"Vzz_1e21_V_per_m2": 3.16, "asymmetry": 0.07}, "C12": {"Vzz_1e21_V_per_m2": 2.9, "asymmetry": 0.27}, "C13": {"Vzz_1e21_V_per_m2": 2.92, "asymmetry": 0.17}, "C14": {"Vzz_1e21_V_per_m2": -2.45, "asymmetry": 0.67}, "C15": {"Vzz_1e21_V_per_m2": -1.95, "asymmetry": 0.97}, "C16": {"Vzz_1e21_V_per_m2": 3.07, "asymmetry": 0.11}, "C17": {"Vzz_1e21_V_per_m2": 2.67, "asymmetry": 0.26}, "C18": {"Vzz_1e21_V_per_m2": -6.26, "asymmetry": 0.19}, "O1": {"Vzz_1e21_V_per_m2": -2.36, "asymmetry": 0.43, "isotope": "17O", "quadrupole_coupling_size_MHz": 1.46, "highest_NQR_line_MHz": 0.424}, "O2": {"Vzz_1e21_V_per_m2": 1.03, "asymmetry": 0.21, "isotope": "17O", "quadrupole_coupling_size_MHz": 0.635, "highest_NQR_line_MHz": 0.189}, "Cl": {"Vzz_1e21_V_per_m2": 14.2, "asymmetry": 0.29, "Vzz_axis": "towards a neighbouring Rh", "isotope": "35Cl", "quadrupole_coupling_size_MHz": 28.0, "highest_NQR_line_MHz": 14.2}}}, "ground_state": {"method": "r²SCAN+rVV10", "program": "dft", "energy_above_hull_meV_per_atom": 297, "magnetic_order": "none"}, "notes_on_the_results": {"notes": ["By Löwdin's projections, Cl's p orbital along the axis of Vzz holds 1.71 electrons, and the two across it 1.94 each on average. These counts move charge from anions to cations, so they compare only between sites with like neighbours, and to about 0.03 electron. In our tests such counts followed large changes of a gradient, but not always those of about 10%.", "Where the asymmetry is near 1, Vzz's sign and axis say little.", "The remaining notes are on the crystal's structure and ground state.", "Its volume ends 7% smaller than in the measured structure from which it began. The calculation leaves out thermal and zero-point expansion."]}, "run_times": {"this_property": ["r²SCAN+rVV10 single point with electric field gradients (72 atoms, 56 k-points): 49 s on 16 vCPUs (Intel Xeon).", "r²SCAN+rVV10 single point (72 atoms, 56 k-points): 88 s on 16 vCPUs (Intel Xeon).", "Together these used 37 vCPU-minutes."]}}